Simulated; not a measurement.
{"material": "amorphous SiO₂/largely crystalline HfO₂ with an oxide layer of 75% Ba and 25% Sc", "family": "dipole layers between amorphous silica and largely crystalline hafnia", "design": {"dopant": "Ba", "codopant": "Sc", "share": 25}, "added_cations_1e14_per_cm2": {"Ba": 5.44, "Sc": 1.81}, "method": "Learned potentials made this structure. NEP89 quenched the two films, and PET-MAD relaxed them, and then, with every mass set to 25 u, melted the middle of the stack at 5000 K, held it at 3200 K for 4.5 ps, cooled it to 1400 K in 9 ps and then to 100 K, and relaxed it. r²SCAN at 500 eV (PAW, Γ point, dipole correction) then relaxed it for up to 12 steps, towards 0.12 eV/Å. Atoms tagged 0 stayed where the potentials put them, and those tagged 2 moved as one body. The undoped stacks' and crystalline oxides' values were calculated beforehand in the DFT code, with the same PAW files. A threshold shift is the vacuum step of a blank, which is the same stack with a layer of HfO₂, less this stack's.", "check_against_measurements": "This method missed its check: for six elements, differences between mean shifts were 0.32 V off, where 0.25 was allowed and predicting no change gives 0.44. That supports a large change's direction, and not its size. The other quantities are unchecked. No measured shift was compared for Ba. Measured with Sc alone, in other stacks: −0.05 V for a whole film of its oxide, with fixed charge taken out (Adachi et al., ECS Transactions 11(4), 157, 2007).", "limits": "There is no silicon channel, gate metal or fixed charge, and the layer was put at the interface by hand. The potentials have no explicit long-range electrostatics. PET-MAD's energies favour large dipoles more than r²SCAN's do, so it probably exaggerates differences between layers. The slab's free faces can set its gap. The melt's height is fixed by an assumed volume for each oxide, which the added thickness mostly repeats.", "note": "This is one small glass. Its step scatters from glass to glass by 0.6 to 1.2 V, depending on the layer, so only the mean of many is a prediction. A state's shares are as the DFT code divides it among the atoms, and another division would give other shares.", "zero_of_the_shifts": "The blank only adds HfO₂ to HfO₂, which should shift nothing, yet its vacuum step lies 0.26 ± 0.05 V from that of the stack with no layer, for an unknown cause. So the zero of these shifts is unsure by about that much, and those from the blank were mostly more negative than the measured ones.", "threshold_shift_of_all_cells_V": {"mean": -1.13, "standard_error": 0.088, "cells": 126, "mean_from_the_stack_with_no_layer": -0.873}, "r2SCAN": {"vacuum_step_hafnia_less_silica_eV": -1.353, "slab_gap_eV": 4.109, "highest_filled_state_shares": {"O": 0.94, "Si": 0.02, "Hf": 0.02, "Sc": 0.0, "Ba": 0.02}, "lowest_empty_state_shares": {"O": 0.39, "Si": 0.0, "Hf": 0.61, "Sc": 0.0, "Ba": 0.0}, "threshold_shift_V": 0.619, "largest_force_left_eV_per_angstrom": 0.107, "dopants": {"Ba": {"effective_coordination_number": 5.83, "oxygen_bond_angstrom": 2.723, "share_of_its_oxygens_on_Si": 0.5, "share_of_its_oxygens_on_Hf": 0.53}, "Sc": {"effective_coordination_number": 4.29, "oxygen_bond_angstrom": 2.012, "share_of_its_oxygens_on_Si": 0.44, "share_of_its_oxygens_on_Hf": 0.56}}, "Si_O_Si_bridges": 43, "oxygens_on_one_Si": 10, "O_O_bonds": 0}, "structure_from_the_learned_potentials": {"cell_angstrom": [10.5, 10.5, 30.0], "elements": "O O Si O O O O O O O Si O O O Si Si O O Si Si O O Si Si O O Si O Si Si O Si Si Si Si Si O Si Si O Si O Si O O O O O Si O O O O O O Si O O O O O O O Si O O Si O O O O O O Hf Hf Hf O O O Hf O O O O O Hf O O O Hf Hf Hf O O O Hf O O O O O Hf O O O O O O O Hf O O O O Hf O Hf O O Hf Hf O O O Hf O O O O O Hf O Hf Hf Hf Hf O Hf O O O Hf O Hf Sc O O O Ba O Sc Ba O O Ba Ba O O Ba O Ba", "tags": "10100010110100101111011010000011100011111111101011110000100000100001011122112221211122111112122221211212212122121111121221112222222111121112222111111111111111111", "positions_angstrom": [[8.456, 8.937, 10.268], [10.096, 2.97, 6.38], [1.095, 9.617, 11.459], [10.276, 7.886, 8.503], [8.275, 9.634, 7.86], [0.673, 5.413, 7.622], [8.363, 4.706, 10.736], [6.567, 9.819, 5.715], [1.197, 6.415, 10.083], [0.807, 0.595, 12.082], [7.968, 6.648, 6.729], [5.908, 4.199, 11.406], [10.433, 0.871, 7.925], [6.603, 4.826, 8.721], [6.387, 7.281, 12.318], [10.237, 1.318, 6.37], [4.687, 3.976, 13.92], [8.7, 0.174, 12.275], [4.388, 1.276, 12.367], [1.734, 5.166, 10.967], [8.426, 7.992, 5.873], [3.466, 2.334, 11.483], [9.836, 1.327, 12.211], [3.906, 7.888, 8.279], [4.957, 8.098, 12.258], [9.047, 0.356, 5.746], [1.273, 0.52, 8.756], [5.052, 3.951, 6.9], [8.095, 9.594, 6.247], [8.754, 8.41, 8.812], [9.384, 2.193, 10.924], [4.043, 9.01, 11.279], [3.116, 2.741, 9.953], [2.573, 0.771, 6.216], [4.541, 2.48, 7.35], [5.128, 10.182, 6.38], [2.515, 8.977, 11.875], [8.044, 10.329, 15.758], [8.804, 9.142, 11.817], [7.72, 8.236, 12.579], [6.819, 5.058, 10.362], [4.61, 0.011, 11.366], [5.948, 3.618, 12.968], [2.719, 4.301, 9.966], [2.351, 5.448, 12.395], [2.347, 10.496, 7.651], [10.047, 2.238, 13.511], [4.578, 6.407, 8.13], [9.58, 3.705, 10.396], [0.411, 4.198, 11.18], [6.578, 6.601, 10.848], [7.761, 1.408, 15.378], [7.896, 7.128, 8.298], [5.435, 1.147, 7.062], [3.135, 2.264, 6.554], [9.962, 4.317, 7.342], [7.389, 3.858, 13.699], [4.354, 2.448, 8.957], [2.32, 7.533, 8.04], [6.473, 6.124, 6.372], [8.878, 5.3, 6.619], [1.109, 0.936, 5.535], [4.089, 8.468, 9.775], [0.96, 6.769, 8.516], [9.624, 3.639, 8.789], [4.681, 8.892, 7.265], [5.628, 5.337, 7.523], [1.835, 1.856, 9.476], [3.78, 10.468, 5.456], [10.37, 8.663, 11.987], [9.084, 9.449, 14.9], [1.046, 9.861, 9.856], [5.737, 5.538, 22.533], [6.991, 2.036, 24.114], [0.953, 5.13, 16.95], [5.883, 2.004, 20.337], [8.46, 5.54, 22.72], [5.737, 2.037, 22.532], [5.699, 0.287, 24.489], [3.584, 7.274, 18.907], [5.698, 7.293, 24.489], [2.291, 8.859, 18.771], [10.087, 9.003, 18.887], [9.896, 4.161, 15.994], [0.445, 3.789, 24.481], [9.576, 7.288, 23.008], [3.578, 1.014, 13.715], [9.89, 7.242, 20.815], [7.036, 1.623, 18.673], [3.355, 0.195, 18.856], [8.528, 0.312, 19.178], [6.994, 9.035, 24.114], [9.939, 3.876, 20.888], [3.212, 2.039, 22.729], [5.74, 9.033, 22.531], [9.574, 3.788, 23.006], [0.445, 0.288, 24.482], [7.472, 6.185, 19.73], [8.461, 9.037, 22.721], [4.447, 3.749, 20.876], [9.844, 0.253, 20.9], [4.324, 7.291, 23.019], [2.869, 0.528, 17.037], [8.141, 7.286, 24.538], [2.886, 3.788, 24.541], [4.836, 7.332, 20.677], [5.698, 3.791, 24.49], [2.207, 5.764, 18.646], [8.139, 3.788, 24.533], [1.736, 9.037, 24.114], [7.903, 7.17, 17.095], [0.444, 7.288, 24.482], [6.981, 3.651, 20.474], [1.773, 3.634, 19.964], [5.898, 5.316, 20.496], [4.355, 2.086, 18.801], [0.464, 2.091, 20.426], [0.488, 5.532, 22.525], [7.396, 8.876, 19.137], [1.738, 5.536, 24.113], [6.993, 5.538, 24.114], [1.962, 7.239, 20.674], [4.538, 0.264, 20.842], [9.866, 1.851, 18.827], [9.575, 0.289, 23.009], [3.209, 9.041, 22.729], [2.885, 0.289, 24.544], [3.21, 5.54, 22.727], [0.484, 2.036, 22.527], [8.141, 0.287, 24.536], [4.326, 0.289, 23.02], [1.793, 0.482, 20.129], [8.806, 7.347, 18.89], [0.882, 8.994, 20.399], [5.924, 9.252, 20.499], [4.326, 3.791, 23.017], [4.878, 9.279, 18.745], [3.378, 3.886, 18.8], [4.475, 7.358, 17.096], [0.486, 9.034, 22.527], [8.458, 2.038, 22.72], [1.738, 2.038, 24.113], [2.884, 7.288, 24.542], [0.757, 5.595, 20.37], [8.741, 2.975, 14.754], [1.227, 6.549, 15.745], [4.773, 5.334, 18.817], [7.12, 0.342, 20.799], [8.311, 3.828, 18.327], [6.52, 9.678, 15.898], [6.207, 8.331, 17.294], [3.819, 6.443, 14.431], [10.186, 5.764, 18.554], [6.327, 6.442, 13.653], [0.764, 9.631, 16.535], [2.072, 3.173, 13.722], [8.738, 10.391, 17.223], [2.54, 3.843, 16.918], [4.992, 1.531, 15.795], [5.818, 1.97, 12.707], [8.765, 6.842, 14.695]]}, "structure_after_r2SCAN": {"cell_angstrom": [10.5, 10.5, 30.0], "elements": "O O Si O O O O O O O Si O O O Si Si O O Si Si O O Si Si O O Si O Si Si O Si Si Si Si Si O Si Si O Si O Si O O O O O Si O O O O O O Si O O O O O O O Si O O Si O O O O O O Hf Hf Hf O O O Hf O O O O O Hf O O O Hf Hf Hf O O O Hf O O O O O Hf O O O O O O O Hf O O O O Hf O Hf O O Hf Hf O O O Hf O O O O O Hf O Hf Hf Hf Hf O Hf O O O Hf O Hf Sc O O O Ba O Sc Ba O O Ba Ba O O Ba O Ba", "tags": "10100010110100101111011010000011100011111111101011110000100000100001011122112221211122111112122221211212212122121111121221112222222111121112222111111111111111111", "positions_angstrom": [[8.453, 8.917, 10.272], [10.096, 2.97, 6.38], [1.054, 9.58, 11.438], [10.276, 7.886, 8.503], [8.275, 9.634, 7.86], [0.673, 5.413, 7.622], [8.305, 4.634, 10.756], [6.567, 9.819, 5.715], [1.169, 6.381, 10.084], [0.748, 0.551, 12.076], [7.968, 6.648, 6.729], [5.848, 4.151, 11.391], [10.433, 0.871, 7.925], [6.603, 4.826, 8.721], [6.306, 7.222, 12.265], [10.237, 1.318, 6.37], [4.595, 3.861, 13.878], [8.642, 0.106, 12.274], [4.398, 1.213, 12.316], [1.664, 5.114, 10.975], [8.426, 7.992, 5.873], [3.461, 2.281, 11.47], [9.765, 1.262, 12.152], [3.906, 7.888, 8.279], [4.895, 8.062, 12.247], [9.047, 0.356, 5.746], [1.273, 0.52, 8.756], [5.052, 3.951, 6.9], [8.095, 9.594, 6.247], [8.754, 8.41, 8.812], [9.325, 2.112, 10.853], [4.008, 8.99, 11.267], [3.112, 2.727, 9.955], [2.573, 0.771, 6.216], [4.541, 2.48, 7.35], [5.128, 10.182, 6.38], [2.483, 8.966, 11.864], [7.889, 10.006, 15.591], [8.765, 9.064, 11.84], [7.656, 8.13, 12.528], [6.77, 5.01, 10.36], [4.623, -0.03, 11.294], [5.876, 3.553, 12.948], [2.695, 4.28, 9.999], [2.216, 5.374, 12.433], [2.347, 10.496, 7.651], [9.944, 2.198, 13.436], [4.578, 6.407, 8.13], [9.525, 3.646, 10.384], [0.347, 4.141, 11.167], [6.499, 6.557, 10.794], [7.644, 1.097, 15.229], [7.896, 7.128, 8.298], [5.435, 1.147, 7.062], [3.135, 2.264, 6.554], [9.962, 4.317, 7.342], [7.298, 3.797, 13.723], [4.354, 2.448, 8.957], [2.32, 7.533, 8.04], [6.473, 6.124, 6.372], [8.878, 5.3, 6.619], [1.109, 0.936, 5.535], [4.067, 8.447, 9.772], [0.96, 6.769, 8.516], [9.624, 3.639, 8.789], [4.681, 8.892, 7.265], [5.628, 5.337, 7.523], [1.828, 1.85, 9.478], [3.78, 10.468, 5.456], [10.346, 8.613, 11.977], [8.925, 9.135, 14.725], [1.031, 9.85, 9.842], [5.458, 5.18, 22.363], [6.713, 1.678, 23.944], [0.723, 4.896, 16.833], [5.597, 1.653, 20.145], [8.181, 5.182, 22.549], [5.459, 1.679, 22.362], [5.421, -0.071, 24.319], [3.362, 6.928, 18.742], [5.419, 6.935, 24.318], [2.049, 8.496, 18.635], [9.842, 8.63, 18.729], [9.674, 3.948, 15.907], [0.166, 3.431, 24.311], [9.298, 6.93, 22.837], [3.587, 0.875, 13.642], [9.604, 6.884, 20.664], [6.743, 1.263, 18.467], [3.085, -0.171, 18.673], [8.267, -0.03, 18.998], [6.715, 8.677, 23.944], [9.671, 3.529, 20.723], [2.934, 1.681, 22.558], [5.462, 8.675, 22.361], [9.296, 3.43, 22.836], [0.167, -0.07, 24.311], [7.19, 5.836, 19.57], [8.183, 8.679, 22.55], [4.16, 3.398, 20.692], [9.57, -0.108, 20.726], [4.045, 6.933, 22.849], [2.646, 0.125, 16.847], [7.863, 6.928, 24.367], [2.608, 3.43, 24.371], [4.569, 6.985, 20.509], [5.42, 3.433, 24.319], [1.961, 5.434, 18.524], [7.86, 3.43, 24.363], [1.458, 8.679, 23.944], [7.683, 6.838, 16.936], [0.166, 6.93, 24.311], [6.695, 3.292, 20.296], [1.484, 3.27, 19.745], [5.619, 4.963, 20.328], [4.069, 1.74, 18.6], [0.196, 1.741, 20.262], [0.209, 5.174, 22.355], [7.141, 8.524, 18.977], [1.459, 5.178, 23.943], [6.715, 5.18, 23.944], [1.679, 6.896, 20.547], [4.261, -0.088, 20.667], [9.569, 1.524, 18.682], [9.296, -0.069, 22.838], [2.931, 8.683, 22.558], [2.607, -0.069, 24.373], [2.932, 5.182, 22.557], [0.206, 1.678, 22.356], [7.862, -0.071, 24.366], [4.047, -0.069, 22.85], [1.515, 0.144, 19.929], [8.548, 7.0, 18.751], [0.619, 8.651, 20.239], [5.657, 8.915, 20.333], [4.048, 3.433, 22.847], [4.636, 8.94, 18.568], [3.106, 3.545, 18.613], [4.25, 7.033, 16.937], [0.208, 8.676, 22.356], [8.179, 1.679, 22.55], [1.46, 1.68, 23.943], [2.606, 6.93, 24.372], [0.496, 5.25, 20.233], [8.581, 2.733, 14.7], [0.917, 6.411, 15.728], [4.513, 4.982, 18.635], [6.844, 0.008, 20.612], [8.065, 3.513, 18.204], [6.359, 9.366, 15.741], [6.006, 8.004, 17.131], [3.733, 6.302, 14.323], [9.934, 5.433, 18.416], [6.212, 6.31, 13.547], [0.565, 9.13, 16.342], [2.015, 2.966, 13.734], [8.553, 10.03, 17.067], [2.297, 3.586, 16.713], [4.898, 1.176, 15.798], [5.822, 1.911, 12.651], [8.633, 6.463, 14.548]]}, "run_times": ["melt and quench of 2 cells with the learned potential PET-MAD, 64 runs (161 atoms): 2,143 to 4,355 s each on 4 vCPUs (AMD EPYC, Intel Xeon).", "r²SCAN relaxation, 127 runs (161 atoms): 105 to 1,159 s each on 16 vCPUs (AMD EPYC, Intel Xeon).", "HSE06 single point, 4 runs (161 atoms): 403 to 1,160 s each on 16 vCPUs (AMD EPYC, Intel Xeon)."]}